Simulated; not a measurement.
{"formula": "Ni2IrPd", "space_group": "R-3m", "property": "plasma frequency and Fermi velocity", "method": {"name": "r²SCAN", "program": "The DFT code and BoltzTraP2 26.3.1", "known_error": "In our tests on 28 metals, its plasma frequencies missed the measured ones by 13% in the median and were mostly too high, most of all in the magnets Fe and FeSn, at 1.7 and 2.6 times the measured."}, "notes": ["BoltzTraP2 interpolated the bands from 564 irreducible k-points. The sums over the Fermi surface are at 300 K, without spin–orbit coupling. The plasma frequency is Drude's, unscreened. All electrons are taken to have one mean free path λ, which isn't calculated. Correlations that make electrons heavier are left out.", "These are the figures of the magnetic order that is given, and can change much with that order.", "The remaining notes are on the crystal's structure and ground state.", "r²SCAN can give a metal moments that are too large, or that the real one lacks, and can choose the wrong order."], "structure": {"cell": {"a": 2.67, "c": 25.027}, "sites": [["Ni", "6c", 0, 0, 0.2512], ["Ir", "3a", 0, 0, 0], ["Pd", "3b", 0, 0, 0.5]], "relaxed_in": "r²SCAN", "starting_structure": "a calculated one from the Alexandria database"}, "values": {"plasma_frequency_eV": 5.51, "rms_fermi_velocity_1e5_m_per_s": 4.3, "resistivity_times_mean_free_path_1e-16_ohm_m2": 7.97, "lowest_plasma_frequency_eV": 4.24, "highest_plasma_frequency_eV": 6.04, "resistivity_times_mean_free_path_along_best_axis_1e-16_ohm_m2": 6.67, "resistivity_times_mean_free_path_along_worst_axis_1e-16_ohm_m2": 13.0}, "ground_state": {"method": "r²SCAN", "program": "dft", "energy_above_hull_meV_per_atom": 56, "magnetic_order": "antiferromagnetic"}, "notes_on_the_results": {"notes": ["The plasma frequency is 6.04 eV in the ab plane and 4.24 along c, with a root mean square of 5.51. On their own k-mesh, these sums have 0.81 states per eV and atom at the Fermi level.", "The resistivity times λ is 6.67 × 10⁻¹⁶ Ω m² in the ab plane and 13.0 along c, with a harmonic mean of 7.97."]}, "run_times": {"this_property": ["r²SCAN single point with band energies, 6 runs (8 atoms, 2,700 k-points, spin-polarised): from 16 s (bands at 80 k-points) to 39 s (bands at 320 k-points) on 16 vCPUs, summing to 2.3 min.", "BoltzTraP2, band interpolation and Boltzmann transport, 3 runs (8 atoms, 32 bands): from 12 s (80 irreducible k-points) to 25 s (564 irreducible k-points) on 4 vCPUs (AMD EPYC), summing to 52 s.", "Together these used 40 vCPU-minutes."]}}